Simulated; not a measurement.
{"formula": "AgMnSnTe3", "space_group": "P2_1/m", "property": "electric field gradients and quadrupole couplings", "method": {"name": "r²SCAN+rVV10", "program": "dft", "known_error": "In our tests on 74 crystals, none a known magnet or with a U, 83 quadrupole couplings lay typically 10% from the measured ones, but small ones can be far off, and in four salts with nearly degenerate d orbitals Fe's Mössbauer splittings were mostly 1.6 to 3 times too large."}, "notes": ["The gradients are for atoms at rest. Vzz is the tensor's principal value of largest size. A coupling is the size of eQVzz/h, for the isotope's tabulated quadrupole moment Q (Stone, IAEA, INDC(NDS)-0833, 2021). A site's number counts its element's sites in the structure's order.", "Spin–orbit coupling is left out, which can move the gradients at and beside Sn and Te. In our tests it moved some heavy elements' by next to nothing, and Bi's in Bi₂Se₃ by over half.", "The gradients are those of the magnetic state, whose order, uneven filling of the orbitals or slight distortion can give a site a gradient or an asymmetry that the structure's symmetry forbids. Where it makes a site's atoms differ, the largest is given. An NQR line leaves out the hyperfine field of that order, which would split it.", "The remaining notes are on the crystal's structure and ground state.", "A non-collinear magnetic order, of which none was calculated, may be lower.", "r²SCAN+rVV10 can give a metal moments that are too large, or that the real one lacks, and can choose the wrong order."], "caution": "Some of these results are doubtful; see the notes after them.", "values": {"sites": {"Ag": {"Vzz_1e21_V_per_m2": -6.18, "asymmetry": 0.17}, "Mn": {"Vzz_1e21_V_per_m2": 3.48, "asymmetry": 0.06, "Vzz_axis": "at 87° to its shortest bond (to Te)", "isotope": "55Mn", "quadrupole_coupling_size_MHz": 27.8, "highest_NQR_line_MHz": 8.33}, "Sn": {"Vzz_1e21_V_per_m2": 4.68, "asymmetry": 0.22}, "Te1": {"Vzz_1e21_V_per_m2": -6.86, "asymmetry": 0.15}, "Te2": {"Vzz_1e21_V_per_m2": -13.5, "asymmetry": 0.82}, "Te3": {"Vzz_1e21_V_per_m2": -10.7, "asymmetry": 0.62}}}, "structure": {"cell": {"a": 7.851, "b": 4.052, "c": 10.841, "beta": 107.08}, "sites": [["Ag", "2e", 0.0906, 0.25, 0.0993], ["Mn", "2e", 0.6993, 0.25, 0.632], ["Sn", "2e", 0.3103, 0.25, 0.8118], ["Te", "2e", 0.0604, 0.25, 0.3465], ["Te", "2e", 0.5444, 0.25, 0.3615], ["Te", "2e", 0.7033, 0.25, 0.9766]], "relaxed_in": "r²SCAN+rVV10", "starting_structure": "a calculated one from the Alexandria database"}, "ground_state": {"method": "r²SCAN+rVV10", "program": "dft", "energy_above_hull_meV_per_atom": 87, "magnetic_order": "ferromagnetic"}, "notes_on_the_results": {"notes": ["By Löwdin's projections, Mn's d orbitals hold 5.41 electrons, and dxy + dx²−y² − (dxz + dyz)/2 − dz² is +0.03, with z along the axis of Vzz. These counts move charge from anions to cations, so they compare only between sites with like neighbours, and to about 0.03 electron. A positive imbalance makes Vzz more positive, but uneven p orbitals, which aren't counted, often outweigh it.", "At Ag, Sn, Te1, Te2 and Te3, a coarser mesh of k-points may change the gradient by up to a quarter, or by 0.04 × 10²¹ V/m² where it is small.", "Where the asymmetry is near 1, Vzz's sign and axis say little."]}, "run_times": {"this_property": ["r²SCAN+rVV10 single point with electric field gradients, 2 runs (12 atoms, spin-polarised): 96 s (280 k-points) and 3.0 min (560 k-points) on 16 vCPUs.", "r²SCAN+rVV10 single point (12 atoms, 280 k-points, spin-polarised): 1.8 min on 16 vCPUs (Intel Xeon).", "Together these used 1.7 vCPU-hours."]}}